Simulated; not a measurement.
{"material": "amorphous Hf₀.₈B₀.₂O₁.₁₆N₀.₅ on GaN", "family": "amorphous insulators on GaN and silicon carbide", "design": {"channel": "GaN", "host": "Hf", "guest": "B", "share": 0.2, "nitrogen": 0.3}, "what": "one cell of amorphous Hf₀.₈B₀.₂O₁.₁₆N₀.₅", "formula": "Hf32B8N20O46", "method": "Quenched from the melt with the learned potential PET-MAD, which also gave the vibrations, and relaxed with its cell in r²SCAN (our DFT code). The gap with vibrations is from one snapshot, so its difference from the gap at rest is noisy. A gap is at Γ. It passes over one filled level for every 20 anions, and up to as many empty ones that are spread over fewer than ten atoms. The optical permittivity is from r²SCAN in VASP.", "check_against_measurements": {"summary": "Barriers for holes were compared with 18 photoemission values from three groups, mostly of simple oxides on GaN. A change of insulator within one group's values was 0.63 eV off, against 1.03 eV for predicting no change, but among the metal oxides alone it was hardly better than predicting no change. Barriers for electrons failed the same check (1.6 eV off, no better than no change), and oxynitrides, the interface's own dipole and the other properties are unchecked.", "properties": {"barrier for holes": {"bar": "missed, with an error in a change of 0.63 eV, where 0.5 was allowed and predicting no change gives 1.03", "least_change_taken_as_resolved": "0.65 eV"}}, "failed": {"barrier for electrons": "an error in a change of 1.63 eV, against a bar of 0.50 and 1.60 for predicting no change"}}, "known_limit": "Against 12 measured cases on GaN and SiC, ten of this method's conduction edges were within about 0.8 eV, as often high as low. MgO's was about 3 eV too low, and that of an oxide of Al and Ti 1.5 eV too high. So a change in the barrier for electrons between insulators was no better than predicting none.", "caveats": ["By our own rule, a cell is partly crystallised if its cations' strongest Bragg peak is over half a perfect crystal's. Glassy ones have 0.15 to 0.4 of it, and some lie between.", "The hybrid's gaps of these glasses can miss those of real films by about 2 eV either way. Silica's is 9.9 eV against a measured 8.9 (Afanas'ev and Stesmans, 2000), and MgO's barriers on GaN are 2.3 eV for holes and 0.1 for electrons, against a measured 1.2 and 2.8 (Supardan and colleagues, 2019)."], "quench_ps": 14.1, "partly_crystallised": false, "density_g_cm3": 7.927, "optical_permittivity_zz": 4.383, "gap_ev": {"r2scan": 3.526, "hse06": 4.38, "dielectric_dependent_pbe0": 4.953, "dielectric_dependent_pbe0_with_vibrations": 4.736}, "cations": {"B": {"anions_around": 2.875, "median_bond_angstrom": 1.418}, "Hf": {"anions_around": 5.938, "median_bond_angstrom": 2.12}}, "largest_force_left_ev_angstrom": 0.049, "structure_from_learned_potential": {"lattice_angstrom": [[11.339, 0.0, 0.0], [0.0, 11.339, 0.0], [0.0, 0.0, 11.339]], "sites_fractional": [["Hf", 0.1021, 0.2544, 0.7225], ["Hf", 0.1066, 0.048, 0.5244], ["B", 0.9956, 0.1756, 0.9649], ["Hf", 0.5121, 0.3232, 0.4124], ["N", 0.8607, 0.5093, 0.1573], ["Hf", 0.5558, 0.0429, 0.9214], ["Hf", 0.4063, 0.284, 0.1405], ["Hf", 0.3897, 0.7365, 0.3325], ["N", 0.0258, 0.681, 0.2384], ["O", 0.3563, 0.6622, 0.9558], ["O", 0.4195, 0.182, 0.3208], ["Hf", 0.0502, 0.9623, 0.0208], ["N", 0.5271, 0.1668, 0.8006], ["Hf", 0.9307, 0.5365, 0.3263], ["N", 0.7142, 0.3877, 0.9854], ["O", 0.2373, 0.2684, 0.2234], ["O", 0.1628, 0.2316, 0.5519], ["O", 0.3185, 0.4994, 0.6142], ["N", 0.3205, 0.3896, 0.414], ["Hf", 0.362, 0.2392, 0.8452], ["O", 0.0785, 0.1343, 0.3635], ["Hf", 0.0426, 0.7181, 0.8614], ["N", 0.9603, 0.599, 0.9562], ["N", 0.0007, 0.1377, 0.0857], ["O", 0.8602, 0.8479, 0.6519], ["Hf", 0.5711, 0.4888, 0.9332], ["Hf", 0.2494, 0.2186, 0.398], ["Hf", 0.6895, 0.0946, 0.1577], ["O", 0.2108, 0.7964, 0.196], ["B", 0.7301, 0.3967, 0.452], ["B", 0.1609, 0.6058, 0.4202], ["N", 0.2017, 0.6083, 0.8293], ["N", 0.759, 0.4977, 0.3963], ["N", 0.7417, 0.0846, 0.9749], ["N", 0.7413, 0.8874, 0.4354], ["O", 0.4434, 0.7614, 0.1502], ["B", 0.1503, 0.7038, 0.2443], ["O", 0.2204, 0.9999, 0.0791], ["O", 0.5381, 0.1553, 0.0889], ["Hf", 0.7708, 0.2497, 0.891], ["B", 0.313, 0.0473, 0.0171], ["O", 0.5615, 0.0012, 0.5777], ["N", 0.3967, 0.9672, 0.9693], ["O", 0.3772, 0.7143, 0.7498], ["B", 0.3651, 0.456, 0.5112], ["Hf", 0.3136, 0.8245, 0.0493], ["O", 0.4147, 0.9045, 0.3419], ["Hf", 0.704, 0.4186, 0.1627], ["O", 0.054, 0.4117, 0.6679], ["N", 0.8306, 0.0328, 0.2896], ["Hf", 0.19, 0.4397, 0.2505], ["O", 0.6448, 0.9054, 0.8309], ["O", 0.4755, 0.205, 0.5389], ["O", 0.3218, 0.1709, 0.0069], ["O", 0.5988, 0.5616, 0.0966], ["Hf", 0.0097, 0.7741, 0.561], ["Hf", 0.9593, 0.4375, 0.0204], ["O", 0.1263, 0.4532, 0.0741], ["O", 0.1546, 0.8193, 0.959], ["O", 0.3339, 0.455, 0.1431], ["N", 0.9347, 0.8778, 0.8888], ["O", 0.079, 0.9183, 0.6561], ["O", 0.8971, 0.6899, 0.4466], ["Hf", 0.7096, 0.6941, 0.4187], ["O", 0.9935, 0.1293, 0.6449], ["Hf", 0.2697, 0.482, 0.9663], ["Hf", 0.4588, 0.0386, 0.4352], ["N", 0.4289, 0.383, 0.954], ["O", 0.2167, 0.3593, 0.8478], ["O", 0.5626, 0.5499, 0.7751], ["O", 0.764, 0.0528, 0.6826], ["O", 0.6253, 0.0545, 0.3394], ["Hf", 0.1487, 0.5507, 0.6615], ["O", 0.0911, 0.5029, 0.4067], ["Hf", 0.9517, 0.1877, 0.248], ["B", 0.7305, 0.9942, 0.3646], ["O", 0.6344, 0.7184, 0.5888], ["Hf", 0.9315, 0.9894, 0.7372], ["N", 0.9509, 0.2828, 0.9115], ["Hf", 0.8997, 0.8596, 0.3111], ["O", 0.4894, 0.4763, 0.5113], ["N", 0.152, 0.6728, 0.5223], ["O", 0.7799, 0.2524, 0.1947], ["Hf", 0.7668, 0.8957, 0.9582], ["O", 0.2462, 0.1556, 0.7516], ["O", 0.9308, 0.8761, 0.1251], ["Hf", 0.6298, 0.1782, 0.6429], ["O", 0.4073, 0.7099, 0.4998], ["O", 0.2789, 0.0518, 0.4733], ["O", 0.7399, 0.7284, 0.0104], ["N", 0.2315, 0.625, 0.3131], ["Hf", 0.6198, 0.7348, 0.1511], ["O", 0.7313, 0.2887, 0.732], ["N", 0.6834, 0.2972, 0.489], ["B", 0.3135, 0.6693, 0.8382], ["O", 0.0247, 0.9073, 0.4318], ["O", 0.0049, 0.6621, 0.7014], ["Hf", 0.6894, 0.89, 0.6267], ["O", 0.5476, 0.3551, 0.2364], ["O", 0.5624, 0.678, 0.3208], ["N", 0.7785, 0.7276, 0.2496], ["Hf", 0.4792, 0.627, 0.6354], ["O", 0.0057, 0.3624, 0.2637], ["O", 0.6502, 0.9173, 0.1068], ["Hf", 0.8934, 0.6864, 0.1042], ["O", 0.0353, 0.089, 0.8813]]}, "structure_after_r2scan": {"lattice_angstrom": [[11.367, -0.132, -0.149], [-0.132, 11.226, -0.309], [-0.149, -0.309, 11.197]], "sites_fractional": [["Hf", 0.0949, 0.2725, 0.7156], ["Hf", 0.1207, 0.0573, 0.5392], ["B", 0.0116, 0.1628, 0.9661], ["Hf", 0.5145, 0.328, 0.4126], ["N", 0.8731, 0.5053, 0.1628], ["Hf", 0.5489, 0.033, 0.9193], ["Hf", 0.4108, 0.2867, 0.1283], ["Hf", 0.3986, 0.7295, 0.3375], ["N", 0.0129, 0.6901, 0.255], ["O", 0.3435, 0.6595, 0.9574], ["O", 0.4215, 0.1815, 0.3223], ["Hf", 0.0575, 0.9492, 0.0388], ["N", 0.5092, 0.1453, 0.7965], ["Hf", 0.9386, 0.5361, 0.3341], ["N", 0.7532, 0.3664, 0.9962], ["O", 0.2445, 0.2695, 0.2119], ["O", 0.1634, 0.2498, 0.5432], ["O", 0.3154, 0.5088, 0.61], ["N", 0.3265, 0.3962, 0.4043], ["Hf", 0.3486, 0.2187, 0.8302], ["O", 0.083, 0.1295, 0.3611], ["Hf", 0.0382, 0.7098, 0.8602], ["N", 0.9565, 0.5903, 0.9561], ["N", 0.9993, 0.1355, 0.0886], ["O", 0.8619, 0.8724, 0.6535], ["Hf", 0.5951, 0.4428, 0.9062], ["Hf", 0.2474, 0.2175, 0.3882], ["Hf", 0.6855, 0.0913, 0.1632], ["O", 0.1711, 0.8095, 0.1724], ["B", 0.7347, 0.3993, 0.4574], ["B", 0.1666, 0.6284, 0.4143], ["N", 0.1939, 0.6013, 0.818], ["N", 0.7624, 0.4923, 0.3902], ["N", 0.7398, 0.0774, 0.9814], ["N", 0.7376, 0.8892, 0.437], ["O", 0.4384, 0.7558, 0.1526], ["B", 0.1352, 0.7182, 0.2395], ["O", 0.2311, 0.0015, 0.0919], ["O", 0.5364, 0.1512, 0.0851], ["Hf", 0.7826, 0.2226, 0.8835], ["B", 0.3136, 0.0421, 0.016], ["O", 0.5729, 0.0154, 0.5767], ["N", 0.3927, 0.9577, 0.9674], ["O", 0.3726, 0.717, 0.757], ["B", 0.3668, 0.463, 0.5092], ["Hf", 0.3101, 0.8231, 0.0539], ["O", 0.4112, 0.9, 0.3453], ["Hf", 0.7124, 0.416, 0.168], ["O", 0.0377, 0.4214, 0.6574], ["N", 0.8273, 0.0328, 0.2948], ["Hf", 0.1965, 0.4402, 0.2449], ["O", 0.646, 0.8991, 0.8208], ["O", 0.4734, 0.2168, 0.5446], ["O", 0.3168, 0.1636, 0.9949], ["O", 0.6103, 0.5398, 0.0762], ["Hf", 0.0107, 0.7871, 0.5639], ["Hf", 0.9525, 0.4274, 0.0144], ["O", 0.1288, 0.4503, 0.0671], ["O", 0.1587, 0.8209, 0.9448], ["O", 0.3401, 0.4597, 0.1387], ["N", 0.9347, 0.8718, 0.8943], ["O", 0.0857, 0.9293, 0.6684], ["O", 0.8909, 0.6943, 0.452], ["Hf", 0.7071, 0.6923, 0.4171], ["O", 0.9909, 0.1345, 0.643], ["Hf", 0.2768, 0.4797, 0.9636], ["Hf", 0.4605, 0.0437, 0.4344], ["N", 0.4324, 0.3688, 0.9468], ["O", 0.2184, 0.353, 0.8367], ["O", 0.5601, 0.553, 0.7854], ["O", 0.7673, 0.0926, 0.721], ["O", 0.6224, 0.0533, 0.341], ["Hf", 0.1429, 0.5572, 0.6411], ["O", 0.1079, 0.5147, 0.4084], ["Hf", 0.9516, 0.1863, 0.2534], ["B", 0.728, 0.9946, 0.367], ["O", 0.6383, 0.7268, 0.5952], ["Hf", 0.9482, 0.0018, 0.7538], ["N", 0.9651, 0.259, 0.8941], ["Hf", 0.8954, 0.8607, 0.3173], ["O", 0.4917, 0.4821, 0.5199], ["N", 0.1558, 0.6966, 0.5202], ["O", 0.779, 0.2498, 0.2117], ["Hf", 0.7662, 0.8885, 0.9582], ["O", 0.2266, 0.1423, 0.7209], ["O", 0.9242, 0.8719, 0.1299], ["Hf", 0.6192, 0.1914, 0.6512], ["O", 0.4166, 0.7133, 0.506], ["O", 0.2839, 0.06, 0.4709], ["O", 0.7376, 0.7203, 0.005], ["N", 0.2268, 0.6482, 0.3016], ["Hf", 0.6139, 0.7192, 0.1408], ["O", 0.6721, 0.3201, 0.7775], ["N", 0.6842, 0.3071, 0.5057], ["B", 0.303, 0.6669, 0.8365], ["O", 0.0232, 0.917, 0.4404], ["O", 0.0006, 0.666, 0.6917], ["Hf", 0.6909, 0.8985, 0.6321], ["O", 0.5503, 0.3558, 0.237], ["O", 0.5612, 0.6592, 0.3135], ["N", 0.768, 0.7243, 0.2474], ["Hf", 0.4821, 0.6342, 0.6468], ["O", 0.0166, 0.3612, 0.27], ["O", 0.6443, 0.9085, 0.1027], ["Hf", 0.8867, 0.6803, 0.1052], ["O", 0.0645, 0.0703, 0.8969]]}, "run_times": ["r²SCAN and HSE06 on the channel's crystal in our DFT code (4 atoms): 11 s on 16 vCPUs (Intel Xeon).", "melt, quench and vibrations of the glass with PET-MAD, 6 runs (106 atoms): 1,782 to 2,114 s each on 4 vCPUs (AMD EPYC).", "r²SCAN relaxation of the glass in our DFT code, 6 runs (106 atoms): 197 to 1,132 s each on 16 vCPUs (AMD EPYC, Intel Xeon).", "levels of the glass in our DFT code, once with HSE06 and twice with dielectric-dependent PBE0, 6 runs (106 atoms): 502 to 942 s each on 16 vCPUs (AMD EPYC, Intel Xeon).", "melt and quench of the insulator on the channel with PET-MAD, 10 runs (295 atoms): 1,401 to 2,539 s each on 16 vCPUs (AMD EPYC).", "r²SCAN relaxation of the stack in our DFT code, 10 runs (385 atoms): 489 to 1,904 s each on 16 vCPUs (AMD EPYC, Intel Xeon)."]}